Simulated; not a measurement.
{"material": "amorphous Zn₅₁In₄₀Sn₉ oxide", "family": "amorphous oxide semiconductors", "design": {"base": "Zn", "second": "In", "second_percent": 40, "third": "Sn", "third_percent": 9, "fourth": null, "fourth_percent": 0}, "nominal_atomic_percent": {"In": 17.47, "O": 56.33, "Sn": 3.93, "Zn": 22.27}, "method": "One cell of this glass, which learned potentials quenched from the melt and DFT then relaxed. One cell's values scatter about the glass's. Springs kept the hot anions from pairing. So fast a quench leaves more disorder than a real glass has, and the composition may really crystallise or unmix. VASP then calculated the cells in r²SCAN+rVV10 at one k-point, without spin. A cell counts as relaxed if no force is over 0.15 eV/Å. A learned potential proposes how the ions follow a strain or a field, and directions in which it slides are pinned. That can leave one cell's modulus a fifth too high. The moduli are Voigt's averages, an upper bound. Neighbours are counted within 1.32 times the cation's usual distance to its three nearest anions, and their means are over the cations. The mean bond length averages each kind of bond's median. The formation energy is from the elements' crystals and molecules, whose runs had their own cutoff and k-meshes, with no correction. The electrons' responses are plain r²SCAN's. ε∞ is from our DFT code, by perturbation theory on a 3×3×3 mesh, with the cells as VASP had relaxed them. The ions' part of κ is VASP's, with Born charges from a finite field at one k-point. The spectrum is VASP's, of independent electrons on a 3×3×3 mesh, with the empty bands raised by HSE06's shift. Tauc's line is fitted where α is 30,000 to 200,000 per cm, and no gap is given where it ends well below the cells' lowest transitions. The index is at 633 nm, from our DFT code's ε∞, with that spectrum's dispersion.", "check_against_measurements": {"summary": "Against measurements on dense films and bulk glasses of oxides and oxynitrides, this method's mean error, and its root-mean-square error in a change, were: density 1% low and 5% (45 cases); Young's modulus 18% low and 21% (29 cases); index 1% high and 3% (34 cases); dielectric constant κ 3% low and 37% (76 cases); Tauc gap 13% low and 23% (31 cases, and 1 with no value). Over amorphous materials of all sorts, they were 1% high and 2% for 50 bond lengths, and 1% high and 13% for 53 coordination numbers. No formation energy or thermal conductivity was compared. Those cases had ε∞ from VASP's finite field at one k-point, so the index and κ with our DFT code's ε∞ haven't been compared with measurements.", "properties": {"density": {"bar": "met", "least_change_taken_as_resolved": "12%"}, "Young's modulus": {"bar": "missed, with an error in a change of 21% (23% among films), against a bar of 11% and 64% for predicting no change", "least_change_taken_as_resolved": "26%"}, "refractive index": {"bar": "missed, with an error in a change of 4.1% among films, against a bar of 3.5% and 19% for predicting no change", "least_change_taken_as_resolved": "7%"}, "dielectric constant κ": {"bar": "missed, with an error in a change of 37% (45% among films), against a bar of 15% and 90% for predicting no change", "least_change_taken_as_resolved": "57%"}, "mean bond length": {"bar": "missed, with an error in a change of 2.7% among films, against a bar of 2% and 22% for predicting no change", "least_change_taken_as_resolved": "4%"}, "mean coordination number": {"bar": "missed, with an error in a change of 13% (15% among films), against a bar of 10% and 69% for predicting no change", "least_change_taken_as_resolved": "17%"}}}, "atoms_in_the_cell": {"In": 18, "O": 57, "Sn": 4, "Zn": 22}, "density_g_per_cm3": 6.173, "youngs_modulus_gpa": 79.772, "mean_coordination": 4.886, "mean_bond_length_angstrom": 2.079, "formation_energy_ev_per_atom": -1.646, "static_dielectric_constant": 14.771, "refractive_index": 2.169, "bulk_modulus_gpa": 73.741, "shear_modulus_gpa": 30.224, "electronic_dielectric_constant": 4.366, "hse06_gap_between_levels_at_gamma_ev": 2.038, "failures": [], "structure_from_the_learned_potential": {"cubic_cell_side_angstrom": 10.987, "positions_angstrom": {"In": [[2.042, 0.5, 0.769], [9.01, 8.623, 4.085], [7.202, 7.044, 10.273], [7.805, 1.777, 0.067], [7.637, 3.397, 2.59], [9.088, 6.546, 7.429], [7.109, 9.864, 6.886], [10.005, 10.804, 1.452], [5.652, 0.755, 8.872], [0.1, 2.954, 2.992], [2.849, 2.507, 8.68], [3.863, 10.103, 6.64], [3.11, 7.539, 4.611], [6.82, 9.729, 0.971], [6.555, 4.111, 7.927], [5.859, 9.073, 4.125], [3.234, 4.526, 5.654], [5.217, 6.816, 1.944]], "O": [[7.788, 4.998, 3.871], [0.414, 6.272, 6.921], [5.293, 6.891, 4.065], [1.41, 4.098, 1.744], [3.491, 6.513, 6.542], [6.227, 2.907, 1.131], [8.817, 6.078, 9.472], [10.071, 10.273, 3.515], [10.662, 4.427, 4.458], [1.133, 6.447, 0.449], [5.637, 8.61, 6.262], [10.106, 7.023, 2.963], [3.575, 1.7, 1.348], [5.671, 5.495, 9.503], [6.35, 1.848, 3.666], [7.846, 2.963, 9.231], [4.961, 2.64, 8.439], [5.343, 4.264, 5.966], [4.138, 5.241, 1.034], [8.013, 0.341, 1.828], [8.98, 3.408, 0.912], [0.306, 1.428, 1.528], [2.725, 4.04, 10.091], [7.624, 10.103, 4.856], [1.772, 10.233, 2.545], [9.09, 2.39, 3.748], [1.666, 1.083, 9.759], [7.667, 0.213, 8.359], [2.163, 5.632, 4.218], [2.724, 9.54, 0.113], [1.037, 8.068, 4.471], [9.339, 4.364, 7.081], [8.156, 8.96, 10.512], [5.528, 8.087, 0.19], [10.912, 9.013, 0.921], [1.942, 3.589, 7.06], [3.812, 9.511, 4.551], [6.127, 0.482, 10.87], [7.371, 8.275, 2.693], [3.678, 2.546, 4.922], [7.41, 2.652, 6.381], [5.53, 0.479, 6.463], [6.955, 6.049, 7.031], [9.506, 0.538, 10.493], [10.283, 0.615, 7.986], [2.793, 7.382, 9.378], [7.041, 5.889, 1.13], [2.068, 9.204, 7.056], [5.285, 10.23, 2.356], [10.875, 3.696, 9.484], [4.877, 9.86, 8.556], [3.222, 7.564, 2.39], [0.704, 1.719, 4.611], [0.198, 9.169, 9.139], [8.633, 8.682, 7.729], [9.25, 7.098, 5.43], [2.668, 0.837, 7.29]], "Sn": [[9.293, 9.996, 9.118], [0.079, 6.312, 4.793], [5.591, 2.235, 5.478], [1.234, 8.236, 10.589]], "Zn": [[5.263, 6.932, 7.082], [8.689, 1.858, 7.686], [10.835, 1.757, 9.652], [3.498, 9.527, 2.352], [8.384, 6.357, 2.466], [2.069, 1.873, 5.821], [5.304, 1.255, 1.986], [0.902, 4.591, 10.847], [1.172, 10.66, 8.028], [4.146, 8.859, 9.966], [2.158, 5.889, 2.116], [9.097, 4.305, 10.14], [6.486, 5.674, 5.081], [8.17, 0.692, 3.809], [8.962, 3.765, 5.265], [5.845, 4.463, 0.169], [0.62, 8.468, 2.622], [3.647, 5.745, 10.024], [1.905, 7.38, 7.525], [3.18, 3.482, 1.045], [0.846, 0.027, 3.955], [0.212, 4.329, 7.542]]}}, "structure_relaxed_by_dft": {"cubic_cell_side_angstrom": 10.959, "positions_angstrom": {"In": [[2.032, 0.499, 0.776], [8.975, 8.582, 4.074], [7.191, 7.039, 10.229], [7.772, 1.768, 0.065], [7.611, 3.378, 2.589], [9.077, 6.523, 7.409], [7.083, 9.822, 6.876], [9.975, 10.782, 1.455], [5.65, 0.764, 8.828], [0.099, 2.93, 2.979], [2.85, 2.505, 8.658], [3.851, 10.078, 6.625], [3.097, 7.53, 4.605], [6.791, 9.707, 0.958], [6.548, 4.11, 7.899], [5.835, 9.054, 4.112], [3.228, 4.528, 5.644], [5.213, 6.803, 1.935]], "O": [[7.763, 4.99, 3.848], [0.395, 6.253, 6.912], [5.268, 6.876, 4.052], [1.414, 4.075, 1.746], [3.467, 6.503, 6.532], [6.201, 2.897, 1.125], [8.806, 6.066, 9.447], [10.018, 10.245, 3.517], [10.64, 4.402, 4.445], [1.117, 6.429, 0.447], [5.609, 8.575, 6.242], [10.093, 7.0, 2.939], [3.559, 1.687, 1.375], [5.655, 5.508, 9.457], [6.333, 1.84, 3.657], [7.812, 2.96, 9.217], [4.956, 2.653, 8.41], [5.331, 4.269, 5.953], [4.136, 5.231, 1.032], [7.98, 0.341, 1.825], [8.96, 3.391, 0.917], [0.291, 1.448, 1.473], [2.733, 4.028, 10.067], [7.599, 10.058, 4.85], [1.747, 10.211, 2.546], [9.067, 2.374, 3.738], [1.678, 1.071, 9.735], [7.663, 0.219, 8.323], [2.151, 5.624, 4.204], [2.713, 9.518, 0.125], [1.022, 8.063, 4.472], [9.307, 4.321, 7.084], [8.132, 8.944, 10.474], [5.513, 8.063, 0.185], [10.867, 8.991, 0.91], [1.945, 3.58, 7.039], [3.79, 9.504, 4.54], [6.099, 0.473, 10.825], [7.341, 8.243, 2.672], [3.666, 2.558, 4.884], [7.391, 2.648, 6.357], [5.518, 0.479, 6.438], [6.947, 6.045, 7.018], [9.471, 0.537, 10.466], [10.275, 0.631, 7.961], [2.782, 7.371, 9.355], [7.028, 5.868, 1.102], [2.051, 9.191, 7.032], [5.271, 10.197, 2.352], [10.854, 3.684, 9.468], [4.88, 9.829, 8.525], [3.209, 7.55, 2.385], [0.696, 1.686, 4.594], [0.196, 9.148, 9.112], [8.618, 8.648, 7.702], [9.214, 7.048, 5.403], [2.692, 0.85, 7.269]], "Sn": [[9.273, 9.978, 9.082], [0.082, 6.286, 4.772], [5.571, 2.237, 5.462], [1.226, 8.216, 10.561]], "Zn": [[5.237, 6.907, 7.101], [8.695, 1.885, 7.663], [10.816, 1.756, 9.679], [3.478, 9.514, 2.343], [8.373, 6.327, 2.435], [2.067, 1.872, 5.791], [5.287, 1.25, 2.003], [0.908, 4.568, 10.829], [1.178, 10.659, 8.017], [4.134, 8.847, 9.939], [2.159, 5.869, 2.107], [9.077, 4.297, 10.128], [6.485, 5.686, 5.069], [8.161, 0.67, 3.813], [8.945, 3.732, 5.261], [5.84, 4.45, 0.15], [0.625, 8.439, 2.604], [3.645, 5.739, 9.987], [1.877, 7.371, 7.517], [3.195, 3.469, 1.045], [0.83, 10.912, 4.014], [0.218, 4.299, 7.532]]}}, "run_times": ["r²SCAN response to a field in our DFT code, 4 runs (101 to 103 atoms): 29 to 38 s each on one H100."]}